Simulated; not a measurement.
{"formula": "ZrAuGe2", "space_group": "P4/nmm", "property": "optical response and colour of a metal", "method": {"name": "r²SCAN", "program": "dft", "known_error": "In our tests on 21 metals, its reflectance near 633 nm missed the measured one by 4 percentage points in the median, but by 19 to 28 in copper, TiN and AuAl₂, and in an earlier test by 38 in VN."}, "notes": ["The spectrum is that of independent particles, without local fields or spin–orbit coupling. The free electrons' damping isn't calculated, but taken as 0.1 eV. The transitions between bands are smeared by 0.1 eV, and their lifetimes, which would smooth peaks and dips, are left out.", "A reflectance is a flat surface's at normal incidence, and the colour is that of its mirror reflection in daylight. They and ε are means over polarisations. The film is free-standing and has that mean ε, and the sunlight is AM1.5G. The sphere is far smaller than the wavelength, and a value for a range is a mean over photon energy.", "r²SCAN puts the filled d bands of Au too high, so any transitions from them begin too low, in a true metal by some tenths of an eV.", "The lowest plasmon is taken as the first energy at which ε₁ rises through zero with an ε₂ under 2, or under 5 if that zero is sharp. The strongest peak of energy loss can lie far higher. Over 8 eV ε₁ often grazes zero, so the plasmon can be many eV wide, and another zero could have counted. Its energy hasn't been tested against measurement."], "values": {"unscreened_plasma_energy_of_free_electrons_eV": 4.46, "least_unscreened_plasma_energy_over_polarisations_eV": 3.9, "polarisation_of_plasmon_and_onset": "across c", "lowest_plasmon_eV": 16.16, "interband_onset_eV": null, "reflectance_percent": {"450 nm": 59, "550 nm": 57, "633 nm": 60, "650 nm": 61}, "permittivity_at_633_nm": {"ε1": -2.7, "ε2": 27}, "interband_ε2": {"0.5 eV": 42, "0.75 eV": 49, "1 eV": 48, "1.25 eV": 39, "1.5 eV": 31, "2 eV": 26, "3 eV": 17, "5 eV": 9.2}, "plasmonic_quality_−ε1/ε2_at_633_nm": 0.1, "colour_CIELAB": {"L*": 81, "a*": 2, "b*": -1, "C*": 2}, "sunlight_absorbed_by_an_opaque_piece_percent": 38, "daylight_through_a_10_nm_film_percent": 18, "width_of_hyperbolic_range_eV": 0.0, "absorption_of_a_small_sphere_in_water_um2_per_um3": {"400 to 700 nm": 12, "700 to 1350 nm": 3.9}, "mean_interband_ε2_from_800_to_2500_nm": 43}, "structure": {"origin_choice": 2, "cell": {"a": 3.912, "c": 9.478}, "sites": [["Zr", "2c", 0.25, 0.25, 0.2716], ["Au", "2a", 0.75, 0.25, 0], ["Ge", "2b", 0.75, 0.25, 0.5], ["Ge", "2c", 0.25, 0.25, 0.7945]], "relaxed_in": "r²SCAN", "starting_structure": "a calculated one from the Alexandria database"}, "ground_state": {"method": "r²SCAN", "program": "dft", "energy_above_hull_meV_per_atom": 67, "magnetic_order": "none"}, "notes_on_the_results": {"notes": ["The free electrons' plasma energy is 4.46 eV (4.7 across c and 3.9 along c). The plasmon is given for light polarised across c, where the crystal conducts best. That polarisation's ε₁ first rises through zero at 1.47 eV, but with an ε₂ of 30 that is too damped to count as a plasmon. The lowest zero that is sharp, or has little loss, is the plasmon at 16.16 eV.", "For light polarised across c, the ε₂ of the transitions between bands is already over 1 at 0.3 eV, the lowest energy that is looked at, so no onset is given. A clear window, in which it stays under 1 just above the plasmon, is looked for only where the plasmon lies under 5 eV.", "The absorption of a small sphere of it in water has no strong, clear peak between 0.5 and 5 eV, but rises to 58 μm² per μm³ by 5 eV. The sphere's plasmon needs ε₁ near −3.5 and a small ε₂.", "From 0.54 eV to 1.17 eV, ε₁ is negative for one polarisation and positive for another, and that is the widest of several such stretches. But to count as hyperbolic it has to be larger in size than ε₂ in both, and no such range is 0.05 eV wide. Within that stretch it comes nearest at 0.61 eV, where ε is −14 + 65i across c and 10 + 46i along c."]}, "run_times": {"this_property": ["r²SCAN single point with independent-particle optics (8 atoms, 384 k-points, 192-point k-mesh for the optics, 113 bands, k·p interpolation between the k-points): 55 s on 4 vCPUs (AMD EPYC)."]}}